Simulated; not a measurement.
{"formula": "Fr2MgSn", "space_group": "Cmcm", "property": "electric field gradients and quadrupole couplings", "method": {"name": "r²SCAN", "program": "dft", "known_error": "In our tests on 74 crystals, 83 quadrupole couplings of various elements lay typically 10% from the measured ones, and within 25% four times in five, though small ones can be far off."}, "notes": ["The gradients are for atoms at rest. Vzz is the tensor's principal value of largest size. A coupling is the size of eQVzz/h, for the isotope's tabulated quadrupole moment Q (Stone, IAEA, INDC(NDS)-0833, 2021).", "Spin–orbit coupling is left out, which can move the gradients at and beside Sn. In our tests it moved some heavy elements' by next to nothing, and Bi's in Bi₂Se₃ by over half.", "We haven't compared a gradient at Fr with measurement, so the known error doesn't cover it.", "The remaining notes are on the crystal's structure and ground state.", "Rough estimates, from structures that learned potentials relaxed, put some other structures of this formula higher, and DFT didn't calculate them.", "Nearly all the compounds of Fr from which the hull is built are copies of like elements' compounds, so a missing competing phase is likelier than usual."], "caution": "Some of these results are doubtful; see the notes after them.", "values": {"sites": {"Fr": {"Vzz_1e21_V_per_m2": -11.6, "asymmetry": 0.19}, "Mg": {"Vzz_1e21_V_per_m2": -4.03, "asymmetry": 0.14, "Vzz_axis": "towards a neighbouring Sn", "isotope": "25Mg", "quadrupole_coupling_size_MHz": 19.4, "highest_NQR_line_MHz": 5.79}, "Sn": {"Vzz_1e21_V_per_m2": -3.46, "asymmetry": 0.91}}}, "structure": {"cell": {"a": 12.401, "b": 9.177, "c": 7.043}, "sites": [["Fr", "8g", 0.1687, 0.3611, 0.25], ["Mg", "4a", 0, 0, 0], ["Sn", "4c", 0, 0.7644, 0.25]], "relaxed_in": "r²SCAN", "starting_structure": "a guess, made by putting other elements into another crystal's structure, with its cell estimated from like compounds, by learned potentials and a fit to DFT's volumes"}, "ground_state": {"method": "r²SCAN", "program": "dft", "energy_above_hull_meV_per_atom": 1, "magnetic_order": "none"}, "notes_on_the_results": {"notes": ["Among the atoms of Mg, Vzz lies along 2 different directions.", "Where the asymmetry is near 1, Vzz's sign and axis say little.", "The remaining notes are on the crystal's structure and ground state.", "In r²SCAN, a gap as narrow as this crystal's is often half the real one, or less."]}, "run_times": {"this_property": ["r²SCAN single point with electric field gradients (8 atoms, 90 k-points): 31 s on 4 vCPUs (Intel Xeon)."]}}